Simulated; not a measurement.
{"formula": "Sc2RhAl3", "space_group": "P6_3/mmc", "property": "magnetic moments under pressure", "method": {"name": "r²SCAN, from cells of slightly less and more volume with the shape and atoms relaxed, at 0 K", "program": "dft", "known_error": "In our tests of r²SCAN on three strongly magnetic metals, the net moment's fall with pressure was within 12% of the measured one in two of them, but three times too small in YFe₂, and in 29 crystals whose d ln m/d ln V was 1 or more, another meta-GGA found no magnetic order in half, and typically differed by a factor of two in the rest."}, "caution": "The crystal's structure or ground state is in some doubt; see the notes after the results.", "structure": {"cell": {"a": 5.311, "c": 8.417}, "sites": [["Sc", "4f", "1/3", "2/3", 0.0571], ["Rh", "2a", 0, 0, 0], ["Al", "6h", 0.8338, 0.6676, 0.25]], "relaxed_in": "r²SCAN", "starting_structure": "a calculated one from the Open Quantum Materials Database"}, "values": {"log_moment_slope_with_log_volume": 1.51, "hydrostatic_bulk_modulus_GPa": 118}, "ground_state": {"method": "r²SCAN", "program": "dft", "energy_above_hull_meV_per_atom": 0, "magnetic_order": "ferromagnetic"}, "notes_on_the_results": {"notes": ["With 2% less and more volume (steps of 0.02 in ln V), and the shape and atoms relaxed, in the same magnetic order, the pressure changes by +2.47 and −2.27 GPa, which is a bulk modulus of 118 GPa. Each 1% of volume changes a by 0.37% and c by 0.27%.", "The integral of the spin density's size, which is 0.09 μB per atom, changes by −3.06% when squeezed and by +2.99% when stretched, so d ln m/d ln V is 1.51. The net moment changes by −0.004 and +0.004 μB per formula unit.", "The remaining notes are on the crystal's structure and ground state.", "DFT often gives a metal weak moments that the real one lacks, so this one's may not be real."]}, "run_times": {"this_property": ["r²SCAN relaxation in a fixed cell, 5 runs (12 atoms, 600 k-points, spin-polarised): from 15 s (1 step) to 26 s (3 steps) on 16 vCPUs (AMD EPYC), summing to 1.7 min."]}}